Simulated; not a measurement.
{"formula": "Y2Sc3Ni2", "space_group": "C2/m", "property": "magnetic ground state among collinear orders", "method": {"name": "r²SCAN", "program": "dft", "known_error": "On metals of V to Ni other than oxides and halides in our tests, it told rightly whether a magnet has a net moment or is an antiferromagnet in 82 of 96, made strong magnets' net moments 14% too large on average, and gave moments to 13 of 22 that have no magnetic order. Its competing phases and elements may have used any of our builds. Put on one zero, their energies agreed within 0.13 meV per atom in nine of ten, but about one magnetic run in fifty ended in another state."}, "values": {"magnetic_order": "none", "kind_of_order_is_decided_in_this_method": true, "net_moment_μB_per_formula_unit": 0.0}, "structure": {"cell": {"a": 10.938, "b": 4.532, "c": 6.885, "beta": 115.54}, "sites": [["Y", "4i", 0.3604, 0, 0.1898], ["Sc", "2a", 0, 0, 0], ["Sc", "4i", 0.1469, 0, 0.4692], ["Ni", "4i", 0.377, 0, 0.782]], "relaxed_in": "r²SCAN", "starting_structure": "a calculated one from the Alexandria database"}, "ground_state": {"method": "r²SCAN", "program": "dft", "energy_above_hull_meV_per_atom": 81}, "notes_on_the_results": {"notes": ["Another structure of this formula, one from Alexandria in space group C2/m too but with its atoms arranged differently, lies 42 meV per atom below the crystal.", "No lower state came from starting with parallel or opposed spins. The first, coarse run had moments, which died in the relaxation."]}}